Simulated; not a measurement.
{"material": "Ge/Al₀.₂₅Ga₀.₇₅As₀.₀₆₂₅P₀.₆₂₅Sb₀.₃₁₂₅ on GaAs(110)", "family": "junctions between semiconductors of different families", "design": {"substrate": "GaAs", "face": "110", "first": "Ge", "second": "Al0.25Ga0.75As0.0625P0.625Sb0.3125"}, "junction": "Ge/Al₀.₂₅Ga₀.₇₅As₀.₀₆₂₅P₀.₆₂₅Sb₀.₃₁₂₅ on GaAs(110)", "substrate": "GaAs", "face": "110", "method": "VASP. Each layer is strained to the substrate's lattice and relaxed in r²SCAN+rVV10. Its band edges are HSE06's, plus the shift that spin–orbit coupling gives the valence edge in r²SCAN. A superlattice of the two, relaxed in r²SCAN, lines them up. An alloy's conduction edge is the centre of its lowest unfolded valley. Its valence edge comes from the centre of its cell's three top levels, split again by the standard three-band formula, with its parents' calculated splitting under this strain and the cell's own strength of spin–orbit coupling.", "check_against_measurements": {"summary": "Against 14 measured junctions between families, the barrier for holes missed by 0.38 eV on average and by up to 0.75. Ten have germanium or its tin alloy as one side, six of them from one laboratory, and all ten steps came out too large in size. Only two join a III–V to a II–VI, and both came out about 0.2 eV too small. The other two, with silicon and copper chloride, came out 0.6 eV too small, and silicon-rich layers were left out of these rules after that was seen. Ten were measured on (001), where the offset depends on the interface's make-up, and all were calculated on (110). Barriers for electrons missed by 0.34 on average, their changes were no better than predicting none, and the gaps weren't scored.", "properties": {"barrier for holes": {"bar": "missed, with values 0.38 eV off on average against a bar of 0.34, though its error in a change is 0.17 where predicting no change has 0.49", "least_change_taken_as_resolved": "0.65 eV"}}, "failed": {"barrier for electrons": "an error in a change of 0.34 eV, against a bar of 0.17 and 0.33 for predicting no change"}}, "limits": "The atoms are at rest and the interfaces abrupt. Each layer is taken as coherent and uniform, whether or not it could be grown so. This method's gaps are mostly too small, by up to about 0.3 eV in cubic III–V compounds, 0.5 in cubic II–VI ones and 0.9 in ZnO, so it can close a narrow gap that is really open. Real interfaces between families mix and dope each other, which is left out. Against the centre of the top levels in cells of 256 atoms, in r²SCAN without spin–orbit coupling, an alloy's valence edge was mostly within 0.04 eV, but up to 0.12 too low in alloys of very unlike anions, whose highest, partly localised level lay up to 0.18 above it. The small cell also mixes the valleys, so the conduction edge can lie 0.3 eV above the cell's lowest level, and is then uncertain by about 0.1.", "definition": "A barrier is the step in energy that a carrier meets in passing from the first layer into the second, as the mean of the superlattice's two interfaces. For electrons it is the second layer's conduction edge less the first's, and for holes the first layer's valence edge less the second's.", "barriers_eV": {"HSE06": {"electrons": 0.206, "holes": 0.64}, "HSE06 with spin–orbit coupling": {"electrons": 0.206, "holes": 0.624}}, "alignment_as_calculated": "of type I, with both carriers in the first layer, though its smaller barrier is near enough to zero for the method's error to change the type", "first_layer": {"material": "Ge", "cell": "four atoms", "unstrained_a_by_Vegards_law_A": 5.65, "mean_strain_in_plane_percent": 0.02, "strain_along_growth_axis_percent": 0.04, "mean_tensile_stress_in_plane_GPa": -0.0, "mean_bond_lengths_A": {"Ge–Ge": 2.447}, "band_gap_eV": {"HSE06": 0.806, "HSE06 with spin–orbit coupling": 0.711}, "HSE06_valleys_above_conduction_edge_eV": {"L": [0.0, 0.0, -0.0, -0.0], "Γ": [0.08], "Δ": [0.24, 0.24, 0.24], "X": [0.44, 0.44, 0.44]}, "r2SCAN_splitting_of_top_two_valence_bands_eV": 0.002, "structure_before_relaxing": {"cell_A": [[3.996, 0.0, 0.0], [0.0, 5.651, 0.0], [0.0, 0.0, 3.995]], "symbols": ["Ge", "Ge", "Ge", "Ge"], "positions_A": [[0.0, 0.0, 0.999], [0.0, 1.413, 2.996], [1.998, 2.826, 2.996], [1.998, 4.238, 0.999]]}, "structure_after_relaxing": {"cell_A": [[3.996, 0.0, 0.0], [0.0, 5.651, 0.0], [0.0, 0.0, 3.997]], "symbols": ["Ge", "Ge", "Ge", "Ge"], "positions_A": [[0.0, 0.0, 0.999], [-0.0, 1.413, 2.998], [1.998, 2.826, 2.998], [1.998, 4.238, 0.999]]}}, "second_layer": {"material": "Al0.25Ga0.75As0.0625P0.625Sb0.3125", "cell": "one special quasirandom structure of 32 atoms", "unstrained_a_by_Vegards_law_A": 5.668, "mean_strain_in_plane_percent": -0.3, "strain_along_growth_axis_percent": 0.08, "mean_tensile_stress_in_plane_GPa": -0.4, "mean_bond_lengths_A": {"Al–As": 2.496, "Al–P": 2.383, "Al–Sb": 2.598, "Ga–As": 2.46, "Ga–P": 2.385, "Ga–Sb": 2.59}, "band_gap_eV": {"HSE06": 1.652, "HSE06 with spin–orbit coupling": 1.541}, "HSE06_valleys_above_conduction_edge_eV": {"X": [0.07, 0.12, 0.0], "Δ": [0.09, 0.12, 0.03], "L": [0.3, 0.31, 0.25, 0.3], "Γ": [0.34]}, "splitting_of_top_two_valence_bands_from_its_parents_under_this_strain_eV": 0.025, "small_cells_own_highest_level_above_the_valence_edge_eV": 0.161, "structure_before_relaxing": {"cell_A": [[7.992, 0.0, 0.0], [0.0, 11.302, 0.0], [0.0, 0.0, 8.03]], "symbols": ["Al", "Sb", "Ga", "Sb", "Ga", "Sb", "Ga", "P", "Ga", "As", "Ga", "Sb", "Ga", "Sb", "Ga", "P", "Ga", "P", "Ga", "P", "Ga", "P", "Al", "P", "Ga", "P", "Al", "P", "Ga", "P", "Al", "P"], "positions_A": [[0.0, 0.0, 1.004], [0.0, 1.413, 3.011], [1.998, 2.826, 3.011], [1.998, 4.238, 1.004], [0.0, 0.0, 5.019], [0.0, 1.413, 7.026], [1.998, 2.826, 7.026], [1.998, 4.238, 5.019], [0.0, 5.651, 1.004], [0.0, 7.064, 3.011], [1.998, 8.476, 3.011], [1.998, 9.889, 1.004], [0.0, 5.651, 5.019], [0.0, 7.064, 7.026], [1.998, 8.476, 7.026], [1.998, 9.889, 5.019], [3.996, 0.0, 1.004], [3.996, 1.413, 3.011], [5.994, 2.826, 3.011], [5.994, 4.238, 1.004], [3.996, 0.0, 5.019], [3.996, 1.413, 7.026], [5.994, 2.826, 7.026], [5.994, 4.238, 5.019], [3.996, 5.651, 1.004], [3.996, 7.064, 3.011], [5.994, 8.476, 3.011], [5.994, 9.889, 1.004], [3.996, 5.651, 5.019], [3.996, 7.064, 7.026], [5.994, 8.476, 7.026], [5.994, 9.889, 5.019]]}, "structure_after_relaxing": {"cell_A": [[7.992, 0.0, 0.0], [0.0, 11.302, 0.0], [0.0, 0.0, 8.022]], "symbols": ["Al", "Sb", "Ga", "Sb", "Ga", "Sb", "Ga", "P", "Ga", "As", "Ga", "Sb", "Ga", "Sb", "Ga", "P", "Ga", "P", "Ga", "P", "Ga", "P", "Al", "P", "Ga", "P", "Al", "P", "Ga", "P", "Al", "P"], "positions_A": [[-0.189, -0.137, 0.989], [-0.026, 1.418, 3.043], [2.173, 2.797, 3.142], [2.053, 4.255, 1.014], [-0.005, -0.257, 5.007], [-0.033, 1.424, 6.963], [2.158, 2.811, 6.88], [2.085, 4.253, 4.996], [-0.145, 5.618, 1.104], [-0.041, 7.06, 3.072], [2.071, 8.37, 3.135], [2.048, 9.862, 1.013], [-0.007, 5.475, 4.944], [-0.027, 7.069, 6.985], [2.175, 8.44, 6.88], [2.083, 9.855, 4.992], [4.087, 0.162, 1.018], [4.059, 1.42, 3.052], [5.851, 2.944, 3.038], [5.897, 4.279, 1.027], [4.037, 0.016, 4.992], [4.059, 1.417, 6.971], [5.849, 2.975, 6.997], [5.927, 4.266, 4.998], [4.097, 5.828, 1.01], [4.038, 7.063, 3.057], [5.915, 8.505, 3.045], [5.861, 9.852, 1.022], [4.032, 5.681, 5.002], [4.059, 7.054, 6.968], [5.833, 8.592, 6.993], [5.925, 9.862, 4.998]]}}, "superlattice_before_relaxing": {"cell_A": [[7.992, 0.0, 0.0], [0.0, 11.302, 0.0], [0.0, 0.0, 32.031]], "symbols": ["Ge", "Ge", "Ge", "Ge", "Ge", "Ge", "Ge", "Ge", "Ge", "Ge", "Ge", "Ge", "Ge", "Ge", "Ge", "Ge", "Ge", "Ge", "Ge", "Ge", "Ge", "Ge", "Ge", "Ge", "Ge", "Ge", "Ge", "Ge", "Ge", "Ge", "Ge", "Ge", "Ge", "Ge", "Ge", "Ge", "Ge", "Ge", "Ge", "Ge", "Ge", "Ge", "Ge", "Ge", "Ge", "Ge", "Ge", "Ge", "Ge", "Ge", "Ge", "Ge", "Ge", "Ge", "Ge", "Ge", "Ge", "Ge", "Ge", "Ge", "Ge", "Ge", "Ge", "Ge", "Al", "Sb", "Ga", "Sb", "Ga", "Sb", "Ga", "P", "Ga", "As", "Ga", "Sb", "Ga", "Sb", "Ga", "P", "Ga", "P", "Ga", "P", "Ga", "P", "Al", "P", "Ga", "P", "Al", "P", "Ga", "P", "Al", "P", "Al", "Sb", "Ga", "Sb", "Ga", "Sb", "Ga", "P", "Ga", "As", "Ga", "Sb", "Ga", "Sb", "Ga", "P", "Ga", "P", "Ga", "P", "Ga", "P", "Al", "P", "Ga", "P", "Al", "P", "Ga", "P", "Al", "P"], "positions_A": [[0.0, 0.0, 0.999], [0.0, 1.413, 2.998], [1.998, 2.826, 2.998], [1.998, 4.238, 0.999], [0.0, 0.0, 4.996], [0.0, 1.413, 6.994], [1.998, 2.826, 6.994], [1.998, 4.238, 4.996], [0.0, 0.0, 8.993], [0.0, 1.413, 10.991], [1.998, 2.826, 10.991], [1.998, 4.238, 8.993], [0.0, 0.0, 12.99], [0.0, 1.413, 14.988], [1.998, 2.826, 14.988], [1.998, 4.238, 12.99], [0.0, 5.651, 0.999], [0.0, 7.064, 2.998], [1.998, 8.477, 2.998], [1.998, 9.889, 0.999], [0.0, 5.651, 4.996], [0.0, 7.064, 6.994], [1.998, 8.477, 6.994], [1.998, 9.889, 4.996], [0.0, 5.651, 8.993], [0.0, 7.064, 10.991], [1.998, 8.477, 10.991], [1.998, 9.889, 8.993], [0.0, 5.651, 12.99], [0.0, 7.064, 14.988], [1.998, 8.477, 14.988], [1.998, 9.889, 12.99], [3.996, 0.0, 0.999], [3.996, 1.413, 2.998], [5.994, 2.826, 2.998], [5.994, 4.238, 0.999], [3.996, 0.0, 4.996], [3.996, 1.413, 6.994], [5.994, 2.826, 6.994], [5.994, 4.238, 4.996], [3.996, 0.0, 8.993], [3.996, 1.413, 10.991], [5.994, 2.826, 10.991], [5.994, 4.238, 8.993], [3.996, 0.0, 12.99], [3.996, 1.413, 14.988], [5.994, 2.826, 14.988], [5.994, 4.238, 12.99], [3.996, 5.651, 0.999], [3.996, 7.064, 2.998], [5.994, 8.477, 2.998], [5.994, 9.889, 0.999], [3.996, 5.651, 4.996], [3.996, 7.064, 6.994], [5.994, 8.477, 6.994], [5.994, 9.889, 4.996], [3.996, 5.651, 8.993], [3.996, 7.064, 10.991], [5.994, 8.477, 10.991], [5.994, 9.889, 8.993], [3.996, 5.651, 12.99], [3.996, 7.064, 14.988], [5.994, 8.477, 14.988], [5.994, 9.889, 12.99], [7.802, 11.165, 16.977], [7.966, 1.418, 19.031], [2.173, 2.797, 19.13], [2.053, 4.255, 17.002], [7.987, 11.045, 20.994], [7.959, 1.424, 22.95], [2.158, 2.811, 22.867], [2.085, 4.253, 20.984], [7.847, 5.618, 17.091], [7.951, 7.06, 19.06], [2.071, 8.37, 19.122], [2.048, 9.862, 17.0], [7.985, 5.475, 20.931], [7.965, 7.069, 22.972], [2.175, 8.44, 22.868], [2.083, 9.855, 20.98], [4.087, 0.162, 17.006], [4.059, 1.42, 19.04], [5.851, 2.944, 19.026], [5.897, 4.279, 17.014], [4.037, 0.016, 20.979], [4.059, 1.417, 22.958], [5.849, 2.975, 22.985], [5.927, 4.266, 20.986], [4.097, 5.828, 16.998], [4.038, 7.063, 19.044], [5.915, 8.505, 19.033], [5.861, 9.852, 17.01], [4.032, 5.681, 20.989], [4.059, 7.054, 22.956], [5.833, 8.592, 22.98], [5.925, 9.862, 20.986], [7.802, 11.165, 24.999], [7.966, 1.418, 27.052], [2.173, 2.797, 27.151], [2.053, 4.255, 25.023], [7.987, 11.045, 29.016], [7.959, 1.424, 30.972], [2.158, 2.811, 30.889], [2.085, 4.253, 29.006], [7.847, 5.618, 25.113], [7.951, 7.06, 27.081], [2.071, 8.37, 27.144], [2.048, 9.862, 25.022], [7.985, 5.475, 28.953], [7.965, 7.069, 30.994], [2.175, 8.44, 30.889], [2.083, 9.855, 29.002], [4.087, 0.162, 25.028], [4.059, 1.42, 27.061], [5.851, 2.944, 27.048], [5.897, 4.279, 25.036], [4.037, 0.016, 29.001], [4.059, 1.417, 30.98], [5.849, 2.975, 31.007], [5.927, 4.266, 29.007], [4.097, 5.828, 25.02], [4.038, 7.063, 27.066], [5.915, 8.505, 27.054], [5.861, 9.852, 25.031], [4.032, 5.681, 29.011], [4.059, 7.054, 30.978], [5.833, 8.592, 31.002], [5.925, 9.862, 29.007]]}, "superlattice_after_relaxing": {"cell_A": [[7.992, 0.0, 0.0], [0.0, 11.302, 0.0], [0.0, 0.0, 32.031]], "symbols": ["Ge", "Ge", "Ge", "Ge", "Ge", "Ge", "Ge", "Ge", "Ge", "Ge", "Ge", "Ge", "Ge", "Ge", "Ge", "Ge", "Ge", "Ge", "Ge", "Ge", "Ge", "Ge", "Ge", "Ge", "Ge", "Ge", "Ge", "Ge", "Ge", "Ge", "Ge", "Ge", "Ge", "Ge", "Ge", "Ge", "Ge", "Ge", "Ge", "Ge", "Ge", "Ge", "Ge", "Ge", "Ge", "Ge", "Ge", "Ge", "Ge", "Ge", "Ge", "Ge", "Ge", "Ge", "Ge", "Ge", "Ge", "Ge", "Ge", "Ge", "Ge", "Ge", "Ge", "Ge", "Al", "Sb", "Ga", "Sb", "Ga", "Sb", "Ga", "P", "Ga", "As", "Ga", "Sb", "Ga", "Sb", "Ga", "P", "Ga", "P", "Ga", "P", "Ga", "P", "Al", "P", "Ga", "P", "Al", "P", "Ga", "P", "Al", "P", "Al", "Sb", "Ga", "Sb", "Ga", "Sb", "Ga", "P", "Ga", "As", "Ga", "Sb", "Ga", "Sb", "Ga", "P", "Ga", "P", "Ga", "P", "Ga", "P", "Al", "P", "Ga", "P", "Al", "P", "Ga", "P", "Al", "P"], "positions_A": [[0.006, -0.049, 1.128], [0.005, 1.5, 3.011], [2.015, 2.913, 2.988], [2.052, 4.26, 0.951], [0.002, 0.094, 5.004], [-0.002, 1.499, 6.995], [1.999, 2.909, 6.985], [1.994, 4.322, 4.987], [-0.002, 0.078, 8.976], [0.006, 1.497, 10.955], [1.995, 2.922, 10.979], [2.001, 4.327, 8.98], [-0.017, 0.113, 12.952], [-0.065, 1.443, 14.987], [1.99, 2.764, 14.902], [1.986, 4.312, 12.997], [0.006, 5.59, 1.1], [0.005, 7.149, 2.991], [2.018, 8.564, 2.983], [2.052, 9.926, 0.955], [0.002, 5.748, 4.999], [-0.001, 7.15, 7.0], [2.001, 8.558, 6.984], [1.994, 9.97, 4.986], [-0.001, 5.734, 8.994], [0.006, 7.147, 10.991], [1.996, 8.576, 10.984], [2.0, 9.974, 8.978], [-0.017, 5.742, 12.993], [-0.058, 7.092, 15.027], [2.002, 8.406, 14.877], [1.985, 9.98, 12.993], [4.008, 0.102, 0.973], [4.004, 1.511, 2.982], [5.99, 2.92, 2.974], [5.958, 4.252, 0.918], [4.002, 0.069, 4.968], [3.999, 1.494, 6.972], [5.995, 2.914, 6.995], [6.006, 4.319, 4.986], [3.994, 0.089, 8.985], [3.983, 1.492, 10.996], [5.99, 2.892, 11.006], [5.988, 4.321, 9.007], [4.002, 0.088, 13.009], [4.042, 1.449, 15.048], [5.982, 2.944, 15.022], [5.991, 4.329, 12.996], [4.007, 5.737, 0.985], [4.004, 7.157, 2.984], [5.988, 8.57, 2.973], [5.959, 9.917, 0.927], [4.002, 5.721, 4.97], [4.0, 7.145, 6.97], [5.994, 8.563, 6.995], [6.006, 9.967, 4.987], [3.995, 5.742, 8.981], [3.982, 7.143, 10.991], [5.988, 8.545, 11.009], [5.988, 9.968, 9.005], [3.999, 5.721, 12.988], [4.04, 7.088, 15.008], [5.974, 8.57, 14.985], [5.996, 9.994, 12.988], [7.804, 11.2, 16.871], [7.976, 1.326, 19.025], [2.17, 2.713, 19.142], [2.013, 4.234, 17.045], [7.989, 10.96, 20.995], [7.961, 1.342, 22.956], [2.158, 2.733, 22.879], [2.09, 4.173, 20.996], [7.839, 5.67, 17.001], [7.954, 6.977, 19.07], [2.064, 8.284, 19.139], [2.015, 9.829, 17.046], [7.987, 5.39, 20.935], [7.965, 6.992, 22.971], [2.174, 8.365, 22.881], [2.088, 9.777, 20.992], [4.121, 0.057, 17.057], [4.064, 1.334, 19.077], [5.875, 2.85, 19.049], [5.954, 4.226, 17.061], [4.036, -0.055, 21.012], [4.059, 1.342, 22.981], [5.852, 2.893, 22.984], [5.927, 4.19, 20.995], [4.123, 5.737, 17.033], [4.04, 6.977, 19.076], [5.933, 8.411, 19.055], [5.932, 9.789, 17.051], [4.032, 5.608, 21.018], [4.058, 6.981, 22.977], [5.836, 8.514, 22.98], [5.922, 9.788, 20.992], [7.801, 11.097, 25.022], [7.955, 1.34, 27.098], [2.17, 2.71, 27.16], [2.048, 4.174, 25.035], [7.993, 10.94, 29.056], [8.008, 1.358, 30.989], [2.148, 2.863, 30.98], [2.08, 4.175, 29.001], [7.846, 5.542, 25.112], [7.942, 6.986, 27.081], [2.069, 8.281, 27.147], [2.043, 9.788, 25.036], [7.992, 5.392, 28.947], [8.01, 7.022, 30.968], [2.159, 8.508, 31.005], [2.08, 9.761, 29.0], [4.085, 0.083, 25.036], [4.062, 1.344, 27.061], [5.849, 2.878, 27.022], [5.899, 4.203, 25.018], [4.007, -0.072, 28.988], [3.988, 1.352, 30.944], [5.841, 2.833, 30.916], [5.918, 4.196, 28.974], [4.095, 5.743, 25.026], [4.042, 6.987, 27.065], [5.914, 8.434, 27.028], [5.863, 9.781, 25.02], [4.004, 5.611, 29.011], [3.989, 7.002, 30.982], [5.834, 8.477, 30.95], [5.914, 9.778, 28.978]]}, "run_times": ["r²SCAN+rVV10 relaxation of a strained layer in VASP, 2 runs (4 to 32 atoms): 121 to 2,092 s each on 16 vCPUs (AMD EPYC).", "r²SCAN and HSE06 levels of a strained layer in VASP, 2 runs (4 to 32 atoms): 413 to 1,423 s each on 16 vCPUs (AMD EPYC).", "r²SCAN levels of a strained layer, without and with spin–orbit coupling, in VASP, 2 runs (4 to 32 atoms): 45 to 303 s each on 16 vCPUs (AMD EPYC).", "r²SCAN relaxation of the superlattice in VASP (128 atoms): 2,399 s on 60 vCPUs (AMD EPYC)."]}